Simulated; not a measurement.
{"formula": "CsPbCo2Br8", "space_group": "R-3", "property": "plasma frequency and Fermi velocity", "method": {"name": "r²SCAN+U+rVV10 (U = 2.3 eV on Co)", "program": "The DFT code and BoltzTraP2 26.3.1", "known_error": "In our tests on 28 metals, its plasma frequencies missed the measured ones by 13% in the median and were mostly too high, most of all in the magnets Fe and FeSn, at 1.7 and 2.6 times the measured."}, "notes": ["BoltzTraP2 interpolated the bands from 266 irreducible k-points. The sums over the Fermi surface are at 300 K, without spin–orbit coupling. The plasma frequency is Drude's, unscreened. All electrons are taken to have one mean free path λ, which isn't calculated. Correlations that make electrons heavier are left out.", "These figures depend on the U, and this method can leave a real Mott insulator metallic.", "These are the figures of the magnetic order that is given, and can change much with that order.", "The remaining notes are on the crystal's structure and ground state.", "r²SCAN+U+rVV10 can choose the wrong magnetic order, or give one to a crystal that really has none."], "caution": "The crystal's structure or ground state is in some doubt; see the notes after the results.", "values": {"plasma_frequency_eV": 0.59, "rms_fermi_velocity_1e5_m_per_s": 0.83, "resistivity_times_mean_free_path_1e-16_ohm_m2": 126, "lowest_plasma_frequency_eV": 0.38, "highest_plasma_frequency_eV": 0.67, "resistivity_times_mean_free_path_along_best_axis_1e-16_ohm_m2": 101, "resistivity_times_mean_free_path_along_worst_axis_1e-16_ohm_m2": 247, "spin_polarisation_of_current_percent": 19}, "structure": {"cell": {"a": 6.788, "c": 29.12}, "sites": [["Cs", "3a", 0, 0, 0], ["Pb", "3b", 0, 0, 0.5], ["Co", "6c", 0, 0, 0.2504], ["Br", "6c", 0, 0, 0.3312], ["Br", "18f", -0.0157, 0.3416, 0.4425]], "relaxed_in": "r²SCAN+U+rVV10 (U = 2.3 eV on Co)", "starting_structure": "a calculated one from the Alexandria database"}, "ground_state": {"method": "r²SCAN+U+rVV10", "program": "dft", "energy_above_hull_meV_per_atom": 85, "magnetic_order": "ferromagnetic", "kind_of_order_is_decided_in_this_method": false}, "notes_on_the_results": {"notes": ["The plasma frequency is 0.67 eV in the ab plane and 0.38 along c, with a root mean square of 0.59.", "The resistivity times λ is 101 × 10⁻¹⁶ Ω m² in the ab plane and 247 along c, with a harmonic mean of 126.", "The mean plasma frequency is 0.46 eV for the majority spin and 0.37 eV for the minority spin, which add in squares. In these sums the two spins have 0.27 and 0.36 states per eV and atom, with root-mean-square velocities of 0.97 and 0.70 × 10⁵ m/s. With one relaxation time, the current's spin polarisation is 19%, in favour of the majority spin.", "The remaining notes are on the crystal's structure and ground state.", "The magnetic order is undecided, since the lowest states are too close to rank with confidence.", "The ground state's Fermi level lies about 0.2 eV below a gap of about 2.5 eV, with 1 hole between them for every 12 atoms.", "The crystal comes out as a metal with its U, which suits insulators: a U favours moments, and an order of charges or orbitals that would open a gap can be missed."]}, "run_times": {"this_property": ["r²SCAN+U+rVV10 single point with band energies, 5 runs (12 atoms, 256 k-points, spin-polarised): from 28 s (bands at 266 k-points) to 89 s (bands at 320 k-points) on 16 vCPUs, summing to 4.5 min.", "BoltzTraP2, band interpolation and Boltzmann transport, 3 runs (12 atoms, 9 bands): from 2 s (35 irreducible k-points) to 2 s (266 irreducible k-points) on 4 vCPUs (AMD EPYC), summing to 6 s.", "Together these used 72 vCPU-minutes."]}}